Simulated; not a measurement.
{"formula": "BaPb2HgF8", "space_group": "Pmmm", "property": "electric field gradients and quadrupole couplings", "method": {"name": "r²SCAN", "program": "dft", "known_error": "These runs use's own PAW data, which differ from the ground state's."}, "notes": ["The gradients are for atoms at rest. Vzz is the tensor's principal value of largest size. A coupling is the size of eQVzz/h, for the isotope's tabulated quadrupole moment Q (Stone, IAEA, INDC(NDS)-0833, 2021). A site's number counts its element's sites in the structure's order.", "Spin–orbit coupling is left out, which can move the gradients at and beside Pb and Hg. In our tests it moved some heavy elements' by next to nothing, and Bi's in Bi₂Se₃ by over half.", "We haven't compared a gradient at Pb and Hg with measurement, so the known error doesn't cover it.", "The remaining notes are on the crystal's structure and ground state.", "Without spin–orbit coupling, the gap in r²SCAN of a halide of Tl or Pb is typically about 10% too narrow."], "values": {"sites": {"Ba": {"Vzz_1e21_V_per_m2": -2.95, "asymmetry": 0.64, "isotope": "137Ba", "quadrupole_coupling_size_MHz": 16.8, "highest_NQR_line_MHz": 8.97}, "Pb": {"Vzz_1e21_V_per_m2": -3.66, "asymmetry": 0.55}, "Hg": {"Vzz_1e21_V_per_m2": 8.21, "asymmetry": 0.31, "Vzz_axis": "along a", "isotope": "201Hg", "quadrupole_coupling_size_MHz": 76.9, "highest_NQR_line_MHz": 39.1}, "F1": {"Vzz_1e21_V_per_m2": 2.23, "asymmetry": 0.1}, "F2": {"Vzz_1e21_V_per_m2": -1.78, "asymmetry": 0.12}, "F3": {"Vzz_1e21_V_per_m2": 4.5, "asymmetry": 0.53}}}, "structure": {"cell": {"a": 4.212, "b": 5.879, "c": 8.276}, "sites": [["Ba", "1a", 0, 0, 0], ["Pb", "2t", 0.5, 0.5, 0.2644], ["Hg", "1c", 0, 0, 0.5], ["F", "2o", 0.5, 0.262, 0], ["F", "2p", 0.5, 0.2368, 0.5], ["F", "4u", 0, 0.2479, 0.2727]], "relaxed_in": "r²SCAN", "starting_structure": "a calculated one from the Alexandria database"}, "ground_state": {"method": "r²SCAN", "program": "dft", "energy_above_hull_meV_per_atom": 12, "magnetic_order": "none"}, "run_times": {"this_property": ["r²SCAN single point with electric field gradients (12 atoms, 200 k-points): 28 s on 4 vCPUs (Intel Xeon)."]}}